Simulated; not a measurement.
{"formula": "BaMg3Zn", "space_group": "P2_1/m", "property": "plasma frequency and Fermi velocity", "method": {"name": "r²SCAN", "program": "The DFT code and BoltzTraP2 26.3.1", "known_error": "In our tests on 28 metals, its plasma frequencies missed the measured ones by 13% in the median and were mostly too high, most of all in the magnets Fe and FeSn, at 1.7 and 2.6 times the measured."}, "notes": ["BoltzTraP2 interpolated the bands from 1550 irreducible k-points. The sums over the Fermi surface are at 300 K, without spin–orbit coupling. The plasma frequency is Drude's, unscreened. All electrons are taken to have one mean free path λ, which isn't calculated. Correlations that make electrons heavier are left out."], "structure": {"cell": {"a": 5.916, "b": 7.422, "c": 6.598, "beta": 103.06}, "sites": [["Ba", "2e", 0.1919, 0.25, 0.2207], ["Mg", "2e", 0.8009, 0.25, 0.6212], ["Mg", "4f", 0.3098, 0.0363, 0.7345], ["Zn", "2e", 0.6459, 0.25, 0.9756]], "relaxed_in": "r²SCAN", "starting_structure": "a calculated one from the Alexandria database"}, "values": {"plasma_frequency_eV": 3.67, "rms_fermi_velocity_1e5_m_per_s": 4.95, "resistivity_times_mean_free_path_1e-16_ohm_m2": 20.3, "lowest_plasma_frequency_eV": 3.42, "highest_plasma_frequency_eV": 3.9, "resistivity_times_mean_free_path_along_best_axis_1e-16_ohm_m2": 19.0, "resistivity_times_mean_free_path_along_worst_axis_1e-16_ohm_m2": 21.8}, "ground_state": {"method": "r²SCAN", "program": "dft", "energy_above_hull_meV_per_atom": 62, "magnetic_order": "none"}, "notes_on_the_results": {"notes": ["The plasma frequency is 3.90 eV along b, 3.67 at 15° from c and 3.42 at 15° from the normal to the bc plane, with a root mean square of 3.67. On their own k-mesh, these sums have 0.59 states per eV and atom at the Fermi level.", "The resistivity times λ is 19.0 × 10⁻¹⁶ Ω m² at 2° from [10−1], 20.2 along b and 21.8 at 8° from [101], with a harmonic mean of 20.3."]}, "run_times": {"this_property": ["r²SCAN single point with band energies, 7 runs (10 atoms, 160 k-points): from 9 s (bands at 219 k-points) to 44 s (bands at 1,550 k-points) on 16 vCPUs (AMD EPYC), summing to 2.1 min.", "BoltzTraP2, band interpolation and Boltzmann transport, 4 runs (10 atoms): from 5 s (6 bands, 87 irreducible k-points) to 16 s (7 bands, 1,550 irreducible k-points) on 4 vCPUs (AMD EPYC), summing to 35 s.", "Together these used 36 vCPU-minutes."]}}